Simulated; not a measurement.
{"formula": "La3SnO6", "space_group": "Cmc2_1", "property": "optical response and colour of a metal", "method": {"name": "r²SCAN", "program": "dft", "known_error": "In our tests on 21 metals, its reflectance near 633 nm missed the measured one by 4 percentage points in the median, but by 19 to 28 in copper, TiN and AuAl₂, and in an earlier test by 38 in VN."}, "notes": ["The spectrum is that of independent particles, without local fields or spin–orbit coupling. The free electrons' damping isn't calculated, but taken as 0.1 eV. The transitions between bands are smeared by 0.1 eV, and their lifetimes, which would smooth peaks and dips, are left out.", "A reflectance is a flat surface's at normal incidence, and the colour is that of its mirror reflection in daylight. They and ε are means over polarisations. The film is free-standing and has that mean ε, and the sunlight is AM1.5G. The sphere is far smaller than the wavelength, and a value for a range is a mean over photon energy. The dip is the lowest clear local minimum from 390 to 750 nm, and its place is only rough.", "r²SCAN misplaces the f levels of La, so the transitions from or to them are unreliable."], "caution": "Some of these results are doubtful; see the notes after them.", "structure": {"cell": {"a": 9.49, "b": 11.815, "c": 5.884}, "sites": [["La", "4a", 0, 0.1029, 0], ["La", "8b", 0.1983, 0.3914, 0.0483], ["Sn", "4a", 0, 0.335, 0.5611], ["O", "4a", 0, 0.273, 0.2232], ["O", "4a", 0, 0.4793, 0.7962], ["O", "8b", 0.1515, 0.2461, 0.7365], ["O", "8b", 0.1596, 0.0117, 0.2748]], "relaxed_in": "r²SCAN", "starting_structure": "a calculated one from the Alexandria database"}, "values": {"unscreened_plasma_energy_of_free_electrons_eV": null, "polarisation_of_plasmon_and_onset": "none, as they are those of the mean ε", "lowest_plasmon_eV": null, "interband_onset_eV": null, "reflectance_percent": {"450 nm": 13, "550 nm": 10, "633 nm": 12, "650 nm": 14}, "permittivity_at_633_nm": {"ε1": 3.0, "ε2": 1.1}, "dip_in_reflectance": {"wavelength_nm": 580, "reflectance_percent": 10}, "interband_ε2": {"0.5 eV": 1.2, "0.75 eV": 1.3, "1 eV": 1.5, "1.25 eV": 2.2, "1.5 eV": 3.1, "2 eV": 0.92, "3 eV": 0.64, "5 eV": 1.5}, "colour_CIELAB": {"L*": 39, "a*": 3, "b*": -6, "C*": 7}, "sunlight_absorbed_by_an_opaque_piece_percent": 81, "daylight_through_a_10_nm_film_percent": 91, "width_of_hyperbolic_range_eV": 0.68, "absorption_of_a_small_sphere_in_water_um2_per_um3": {"400 to 700 nm": 4.5, "700 to 1350 nm": 4.3}, "mean_interband_ε2_from_800_to_2500_nm": 1.9}, "ground_state": {"method": "r²SCAN", "program": "dft", "energy_above_hull_meV_per_atom": 118, "magnetic_order": "none"}, "notes_on_the_results": {"notes": ["In this method it is a semimetal, whose few free carriers depend on how the Fermi level is smeared. Their plasma energy comes out about 1.3 eV (0.0 along a, 0.0 along b and 2.3 along c), which is too rough to count as a value, and the plasmon gets none either.", "Up to 8 eV, the mean ε₂ of the transitions between bands has local peaks of 3.1 at 1.5 eV and 5.5 at 6.4 eV. It is already over 1 at 0.3 eV, the lowest energy that is looked at, so no onset is given. But it falls under 1 higher up. Counting only energies below 5 eV, it stays there longest from 1.98 eV, and that stretch ends at 3.62 eV.", "At 633 nm, depending on the polarisation, it reflects 15% along a, 12% along b and 10% along c, a contrast of 5 points.", "Between 0.5 and 5 eV, a small sphere of it in water absorbs with its most prominent peak at 0.80 eV, where its cross-section for each volume is 28 μm² per μm³ and ε is −3.3 + 1.0i for the polarisation that absorbs most. The sphere's plasmon needs ε₁ near −3.5 and a small ε₂.", "From 0.3 eV, the lowest energy that is looked at, to 0.98 eV the crystal is hyperbolic: ε₁ is negative for one polarisation and positive for another, and in both larger in size than ε₂. The loss matters least at 0.60 eV, where ε is 5.0 + 0.03i along a, 8.9 + 3.6i along b and −9.5 + 2.4i along c. Its upper end is set by the negative ε₁, and just beyond it ε is −0.53 + 0.54i along c.", "The remaining notes are on the crystal's structure and ground state.", "The ground state's bands, in r²SCAN, touch or overlap only slightly, and that functional can close a real gap."]}, "run_times": {"this_property": ["r²SCAN single point with independent-particle optics (20 atoms, 192 k-points, 170 empty bands): 69 min on 16 vCPUs (AMD EPYC)."]}}